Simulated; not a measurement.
{"formula": "Cs2AgSbCl6", "space_group": "Fm-3m", "property": "Seebeck coefficient against doping and temperature", "of": {"carriers": "holes"}, "method": {"name": "Boltzmann equation at a constant relaxation time, on HSE06's bands with spin–orbit coupling, as our own script fitted them to its levels and r²SCAN's", "program": "The DFT code and BoltzTraP2 26.3.1", "known_error": "In our only tests with gaps over 1 eV in r²SCAN, on three oxides and TiCoSb, whose gaps reach 2.2 eV, it fell short of all 14 measured coefficients, typically by a third."}, "notes": ["BoltzTraP2 interpolated the bands from 119 k-points that symmetry leaves distinct, and misses further points near the edges by about 1 meV.", "Each mass is that of one parabolic band with as many holes and the same conductivity or Seebeck coefficient.", "While one sign of carrier conducts, the coefficient depends on how the relaxation time changes with energy, and not on its length. The second set of values has scattering in proportion to the density of states, which in doped crystals missed measurements by more, nearly always falling short, and sometimes had the wrong sign.", "Doping only moves the Fermi level in the static crystal's bands, which is crude at 10²¹ per cm³. Phonon drag and polarons are left out, and whether the crystal can be so doped or so heated isn't calculated.", "The remaining notes are on the crystal's structure and ground state.", "r²SCAN+rVV10 puts Cu's and Ag's filled d levels too high, so such a compound's gap is typically 1 to 2 eV too narrow, and can close."], "values": {"net_doping_per_cm3": [1e+18, 1e+19, 1e+20, 1e+21], "seebeck_coefficient_microvolt_per_K": {"300 K": [509, 314, 142, 30], "600 K": [608, 411, 221, 58], "900 K": [656, 458, 263, 80]}, "seebeck_coefficient_with_scattering_by_density_of_states_microvolt_per_K": {"300 K": [447, 253, 89, 33], "600 K": [550, 354, 173, 60], "900 K": [615, 418, 230, 82]}, "conductivity_over_relaxation_time_1e18_per_ohm_m_s": {"300 K": [0.069, 0.69, 6.6, 56], "600 K": [0.064, 0.64, 6.3, 55], "900 K": [0.061, 0.6, 6.0, 53]}, "fermi_level_below_the_valence_band_top_eV": {"300 K": [-0.09, -0.02, 0.06, 0.27], "600 K": [-0.23, -0.11, 0.02, 0.27], "900 K": [-0.4, -0.22, -0.03, 0.27]}, "conductivity_mass_in_electron_masses": {"300 K": [0.41, 0.41, 0.43, 0.51], "600 K": [0.44, 0.44, 0.45, 0.52], "900 K": [0.47, 0.47, 0.47, 0.53]}, "seebeck_mass_in_electron_masses": {"300 K": [1.1, 1.1, 1.2, 1.0], "600 K": [1.2, 1.2, 1.2, 0.98], "900 K": [1.2, 1.2, 1.2, 0.92]}, "highest_power_factor_over_relaxation_time_1e10_W_per_m_K2_s": {"300 K": 14, "600 K": 36, "900 K": 52}, "doping_at_that_power_factor_per_cm3": {"300 K": 2e+20, "600 K": 3e+20, "900 K": 3e+20}, "seebeck_coefficient_at_that_power_factor_microvolt_per_K": {"300 K": 99, "600 K": 150, "900 K": 166}, "with_a_coefficient_of_at_least_100_microvolt_per_K": {"highest_power_factor_over_relaxation_time_1e10_W_per_m_K2_s": {"300 K": 14}, "doping_at_that_power_factor_per_cm3": {"300 K": 2e+20}, "seebeck_coefficient_at_that_power_factor_microvolt_per_K": {"300 K": 101}}, "gap_of_these_bands_eV": 2.09}, "structure": {"cell": {"a": 10.616}, "sites": [["Cs", "8c", 0.25, 0.25, 0.25], ["Ag", "4a", 0, 0, 0], ["Sb", "4b", 0.5, 0.5, 0.5], ["Cl", "24e", 0.2512, 0, 0]], "relaxed_in": "r²SCAN+rVV10", "starting_structure": "a measured one from the Crystallography Open Database"}, "ground_state": {"method": "r²SCAN+rVV10", "program": "dft", "energy_above_hull_meV_per_atom": 0, "magnetic_order": "none"}, "notes_on_the_results": {"notes": ["The bands are r²SCAN's, corrected by a fit to HSE06's own levels at 36 k-points. Near the edges the fit misses a point that is left out of it by about 1 meV, on average.", "The bands have a gap of 2.09 eV, against a gap of 1.54 eV in r²SCAN with spin–orbit coupling.", "Within 0.3 eV of their top, the valence bands have maxima at X (3 valleys). Valleys with a barrier of under 15 meV between them count as one.", "The highest power factor is sought among the dopings of 10¹⁷ to 10²¹ per cm³ that give the coefficient the carriers' own sign, and leave the Fermi level within 0.5 eV of the gap. At 300 K its coefficient is under 100 μV/K in size, so the carriers' own conduction of heat would leave a poor thermoelectric."]}, "run_times": {"this_property": ["r²SCAN single point, 2 runs (10 atoms): 5 s (3×3×3 k-mesh) and 6 s (5×5×5 k-mesh) on 4 vCPUs (AMD EPYC).", "r²SCAN single point with band energies, 2 runs (10 atoms, 3×3×3 k-mesh): 8 s (bands at 22 k-points) and 8 s (bands at 14 k-points) on 4 vCPUs (AMD EPYC).", "r²SCAN+SOC single point with band energies, 4 runs (10 atoms, 3×3×3 k-mesh): from 7 s (bands at 10 k-points) to 22 s (bands at 67 k-points) on 16 vCPUs, summing to 59 s.", "r²SCAN+SOC single point with band energies (10 atoms, 3×3×3 k-mesh, bands at 3 k-points): 13 s on 4 vCPUs (Intel Xeon).", "Gaussian-process model of a hybrid's correction to the bands, 3 runs: 1 s each on 4 vCPUs (Intel Xeon), summing to 3 s.", "HSE06+SOC single point with band energies, 2 runs (10 atoms, 16 k-points, light settings): 1.8 min (bands at 15 k-points) and 1.8 min (bands at 18 k-points) on 16 vCPUs (Intel Xeon).", "BoltzTraP2, band interpolation and Boltzmann transport (10 atoms, 4 bands, 119 irreducible k-points): 4 s on 4 vCPUs (Intel Xeon).", "BoltzTraP2, band interpolation and search for valleys (10 atoms, 4 bands, 119 irreducible k-points): 4 s on 4 vCPUs (Intel Xeon).", "Together these used 76 vCPU-minutes."]}}